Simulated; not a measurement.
{"formula": "BiP3O9", "space_group": "C222_1", "property": "Seebeck coefficient against doping and temperature", "of": {"carriers": "electrons"}, "method": {"name": "Boltzmann equation at a constant relaxation time, on r²SCAN's bands with spin–orbit coupling", "program": "The DFT code and BoltzTraP2 26.3.1", "known_error": "In our only tests with gaps over 1 eV in r²SCAN, on three oxides and TiCoSb, whose gaps reach 2.2 eV, it fell short of all 14 measured coefficients, typically by a third."}, "notes": ["BoltzTraP2 interpolated the bands from 118 k-points that symmetry leaves distinct, and misses further points near the edges by about 1 meV.", "Each mass is that of one parabolic band with as many electrons and the same conductivity or Seebeck coefficient.", "The values without an axis are for grains of all orientations side by side.", "While one sign of carrier conducts, the coefficient depends on how the relaxation time changes with energy, and not on its length. The second set of values has scattering in proportion to the density of states, which in doped crystals missed measurements by more, nearly always falling short, and sometimes had the wrong sign.", "The highest power factor is sought among the dopings of 10¹⁷ to 10²¹ per cm³ that give the coefficient the carriers' own sign, and leave the Fermi level within 0.5 eV of the gap.", "Doping only moves the Fermi level in the static crystal's bands, which is crude at 10²¹ per cm³. Phonon drag and polarons are left out, and whether the crystal can be so doped or so heated isn't calculated.", "The remaining notes are on the crystal's structure and ground state.", "With spin–orbit coupling a gap in r²SCAN is usually too narrow, so it needn't be nearer the real one than the gap without."], "structure": {"cell": {"a": 8.614, "b": 11.151, "c": 7.241}, "sites": [["Bi", "4a", 0.1401, 0, 0], ["P", "4a", 0.7451, 0, 0], ["P", "8c", 0.0101, 0.3246, 0.4542], ["O", "4b", 0, 0.378, 0.25], ["O", "8c", 0.0181, 0.1942, 0.041], ["O", "8c", 0.1336, 0.3914, 0.9511], ["O", "8c", 0.1562, 0.3713, 0.5387], ["O", "8c", 0.1616, 0.0238, 0.6711]], "relaxed_in": "r²SCAN", "starting_structure": "a calculated one from the Alexandria database"}, "values": {"net_doping_per_cm3": [1e+18, 1e+19, 1e+20, 1e+21], "seebeck_coefficient_microvolt_per_K": {"300 K": [-673, -475, -279, -105], "600 K": [-749, -550, -352, -160], "900 K": [-779, -580, -382, -183]}, "seebeck_coefficient_with_scattering_by_density_of_states_microvolt_per_K": {"300 K": [-625, -427, -235, -83], "600 K": [-719, -520, -324, -142], "900 K": [-762, -564, -366, -174]}, "seebeck_coefficient_by_axis_microvolt_per_K": {"a": {"300 K": [-657, -459, -263, -91], "600 K": [-739, -540, -343, -157], "900 K": [-778, -580, -382, -187]}, "b": {"300 K": [-644, -446, -250, -76], "600 K": [-716, -517, -320, -129], "900 K": [-751, -553, -355, -159]}, "c": {"300 K": [-694, -496, -299, -118], "600 K": [-764, -565, -367, -171], "900 K": [-788, -590, -391, -190]}}, "conductivity_over_relaxation_time_1e18_per_ohm_m_s": {"300 K": [0.01, 0.1, 1.0, 8.8], "600 K": [0.0088, 0.087, 0.87, 8.0], "900 K": [0.0076, 0.076, 0.76, 7.1]}, "conductivity_over_relaxation_time_by_axis_1e18_per_ohm_m_s": {"a": {"300 K": [0.0032, 0.032, 0.31, 2.3], "600 K": [0.0024, 0.024, 0.24, 2.1], "900 K": [0.002, 0.02, 0.2, 1.9]}, "b": {"300 K": [0.011, 0.11, 1.0, 6.9], "600 K": [0.007, 0.07, 0.68, 5.4], "900 K": [0.0053, 0.053, 0.52, 4.4]}, "c": {"300 K": [0.017, 0.17, 1.7, 17], "600 K": [0.017, 0.17, 1.7, 17], "900 K": [0.016, 0.16, 1.6, 15]}}, "fermi_level_above_the_conduction_band_bottom_eV": {"300 K": [-0.14, -0.08, -0.02, 0.07], "600 K": [-0.34, -0.22, -0.1, 0.05], "900 K": [-0.55, -0.37, -0.19, 0.01]}, "conductivity_mass_in_electron_masses": {"300 K": [2.7, 2.7, 2.7, 3.2], "600 K": [3.2, 3.2, 3.3, 3.5], "900 K": [3.7, 3.7, 3.7, 4.0]}, "seebeck_mass_in_electron_masses": {"300 K": [4.0, 4.0, 4.0, 3.8], "600 K": [3.6, 3.6, 3.6, 3.4], "900 K": [3.0, 3.0, 3.0, 2.8]}, "highest_power_factor_over_relaxation_time_1e10_W_per_m_K2_s": {"300 K": 11, "600 K": 21, "900 K": 24}, "doping_at_that_power_factor_per_cm3": {"300 K": 4e+20, "600 K": 9e+20, "900 K": 1e+21}, "seebeck_coefficient_at_that_power_factor_microvolt_per_K": {"300 K": -163, "600 K": -173, "900 K": -187}, "gap_of_these_bands_eV": 4.38}, "ground_state": {"method": "r²SCAN", "program": "dft", "energy_above_hull_meV_per_atom": 6, "magnetic_order": "none"}, "notes_on_the_results": {"notes": ["The bands have a gap of 4.38 eV, against a gap of 5.50 eV without spin–orbit coupling.", "Within 0.3 eV of their bottom, the conduction bands have minima at a point near k = (0, 0.7, 0.43) (2 valleys) and at the zone-boundary point k = (0, 1, 0.5) (one valley, in one spin–orbit branch, 0.09 eV higher). Here k is in the reciprocal axes of the conventional cell. Valleys with a barrier of under 15 meV between them count as one. Where the coupling parts the spins, a valley that is named for a point may lie beside it.", "The remaining notes are on the crystal's structure and ground state.", "The crystal lies 6 meV per atom above another structure of this formula, a measured one (COD 2106720) in space group P2_1/c.", "Without spin–orbit coupling, a wide gap in r²SCAN of an oxide of Bi is typically within about 10% of the measured edge of absorption."]}, "run_times": {"this_property": ["r²SCAN+SOC single point with band energies, 3 runs (26 atoms, 32 k-points): from 37 s (bands at 24 k-points) to 2.1 min (bands at 98 k-points) on 16 vCPUs (Intel Xeon), summing to 3.7 min.", "BoltzTraP2, band interpolation and Boltzmann transport (26 atoms, 30 bands, 118 irreducible k-points): 5 s on 4 vCPUs (AMD EPYC).", "BoltzTraP2, band interpolation and search for valleys (26 atoms, 30 bands, 118 irreducible k-points): 2 s on 4 vCPUs (AMD EPYC).", "Together these used 59 vCPU-minutes."]}}